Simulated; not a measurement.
{"formula": "Sr2Mn(PO4)(P2O7)", "space_group": "P2_1/c", "property": "electric field gradients and quadrupole couplings", "method": {"name": "r²SCAN+U (U = 1.7 eV on Mn)", "program": "dft", "known_error": "In our tests on 74 crystals, none a known magnet or with a U, 83 quadrupole couplings lay typically 10% from the measured ones, but small ones can be far off, and in four salts with nearly degenerate d orbitals Fe's Mössbauer splittings were mostly 1.6 to 3 times too large."}, "notes": ["The gradients are for atoms at rest. Vzz is the tensor's principal value of largest size. A coupling is the size of eQVzz/h, for the isotope's tabulated quadrupole moment Q (Stone, IAEA, INDC(NDS)-0833, 2021). A site's number counts its element's sites in the structure's order.", "The gradients are those of the magnetic state, whose order, uneven filling of the orbitals or slight distortion can give a site a gradient or an asymmetry that the structure's symmetry forbids. Where it makes a site's atoms differ, the largest is given. An NQR line leaves out the hyperfine field of that order, which would split it.", "The remaining notes are on the crystal's structure and ground state.", "In our tests on oxides, the gap in r²SCAN with a U missed measured ones by 0.5 eV on average, and was about as often too wide as too narrow.", "r²SCAN+U can choose the wrong magnetic order, or give one to a crystal that really has none."], "caution": "Some of these results are doubtful; see the notes after them.", "structure": {"cell": {"a": 6.668, "b": 6.849, "c": 19.124, "beta": 99.29}, "sites": [["Sr", "4e", 0.1615, 0.0402, 0.2685], ["Sr", "4e", 0.185, 0.1423, 0.5724], ["Mn", "4e", 0.4592, 0.6315, 0.6235], ["P", "4e", 0.0569, 0.1374, 0.908], ["P", "4e", 0.3212, 0.6898, 0.4566], ["P", "4e", 0.3236, 0.5406, 0.2288], ["O", "4e", 0.0056, 0.1867, 0.449], ["O", "4e", 0.1297, 0.5209, 0.6246], ["O", "4e", 0.1876, 0.5012, 0.4687], ["O", "4e", 0.191, 0.6928, 0.255], ["O", "4e", 0.191, 0.6616, 0.9142], ["O", "4e", 0.1942, 0.1366, 0.7025], ["O", "4e", 0.2033, 0.1799, 0.8566], ["O", "4e", 0.4113, 0.7401, 0.0317], ["O", "4e", 0.4233, 0.6119, 0.1638], ["O", "4e", 0.4896, 0.5158, 0.7156], ["O", "4e", 0.4982, 0.6198, 0.4194]], "relaxed_in": "r²SCAN+U (U = 1.7 eV on Mn)", "starting_structure": "a measured one from the Crystallography Open Database"}, "values": {"sites": {"Sr1": {"Vzz_1e21_V_per_m2": -9.66, "asymmetry": 0.44, "isotope": "87Sr", "quadrupole_coupling_size_MHz": 71.2, "highest_NQR_line_MHz": 11.7}, "Sr2": {"Vzz_1e21_V_per_m2": 6.38, "asymmetry": 0.94, "isotope": "87Sr", "quadrupole_coupling_size_MHz": 47.1, "highest_NQR_line_MHz": 7.25}, "Mn": {"Vzz_1e21_V_per_m2": -2.74, "asymmetry": 0.16, "Vzz_axis": "at 86° to its shortest bond (to O)", "isotope": "55Mn", "quadrupole_coupling_size_MHz": 21.9, "highest_NQR_line_MHz": 6.52}, "P1": {"Vzz_1e21_V_per_m2": 6.95, "asymmetry": 0.03}, "P2": {"Vzz_1e21_V_per_m2": 5.28, "asymmetry": 0.89}, "P3": {"Vzz_1e21_V_per_m2": 2.8, "asymmetry": 0.94}, "O1": {"Vzz_1e21_V_per_m2": 8.39, "asymmetry": 0.48, "isotope": "17O", "quadrupole_coupling_size_MHz": 5.19, "highest_NQR_line_MHz": 1.5}, "O2": {"Vzz_1e21_V_per_m2": 8.2, "asymmetry": 0.19, "isotope": "17O", "quadrupole_coupling_size_MHz": 5.08, "highest_NQR_line_MHz": 1.51}, "O3": {"Vzz_1e21_V_per_m2": 12.6, "asymmetry": 0.53, "isotope": "17O", "quadrupole_coupling_size_MHz": 7.81, "highest_NQR_line_MHz": 2.23}, "O4": {"Vzz_1e21_V_per_m2": 7.78, "asymmetry": 0.04, "isotope": "17O", "quadrupole_coupling_size_MHz": 4.82, "highest_NQR_line_MHz": 1.44}, "O5": {"Vzz_1e21_V_per_m2": 7.84, "asymmetry": 0.24, "isotope": "17O", "quadrupole_coupling_size_MHz": 4.85, "highest_NQR_line_MHz": 1.44}, "O6": {"Vzz_1e21_V_per_m2": 7.55, "asymmetry": 0.12, "isotope": "17O", "quadrupole_coupling_size_MHz": 4.67, "highest_NQR_line_MHz": 1.4}, "O7": {"Vzz_1e21_V_per_m2": 8.61, "asymmetry": 0.37, "isotope": "17O", "quadrupole_coupling_size_MHz": 5.33, "highest_NQR_line_MHz": 1.56}, "O8": {"Vzz_1e21_V_per_m2": 10.1, "asymmetry": 0.53, "isotope": "17O", "quadrupole_coupling_size_MHz": 6.23, "highest_NQR_line_MHz": 1.78}, "O9": {"Vzz_1e21_V_per_m2": 9.18, "asymmetry": 0.34, "isotope": "17O", "quadrupole_coupling_size_MHz": 5.68, "highest_NQR_line_MHz": 1.67}, "O10": {"Vzz_1e21_V_per_m2": 9.84, "asymmetry": 0.57, "isotope": "17O", "quadrupole_coupling_size_MHz": 6.09, "highest_NQR_line_MHz": 1.73}, "O11": {"Vzz_1e21_V_per_m2": 9.85, "asymmetry": 0.79, "isotope": "17O", "quadrupole_coupling_size_MHz": 6.1, "highest_NQR_line_MHz": 1.67}}}, "ground_state": {"method": "r²SCAN+U", "program": "dft", "energy_above_hull_meV_per_atom": 0, "magnetic_order": "ferromagnetic", "kind_of_order_is_decided_in_this_method": false}, "notes_on_the_results": {"notes": ["By Löwdin's projections, Mn's d orbitals hold 4.94 electrons, and dxy + dx²−y² − (dxz + dyz)/2 − dz² is −0.42, with z along the axis of Vzz. These counts move charge from anions to cations, so they compare only between sites with like neighbours, and to about 0.03 electron. A positive imbalance makes Vzz more positive, but uneven p orbitals, which aren't counted, often outweigh it.", "Where the asymmetry is near 1, Vzz's sign and axis say little.", "The remaining notes are on the crystal's structure and ground state.", "The magnetic order is undecided, since the lowest states are too close to rank with confidence.", "The gap depends on the order: in r²SCAN+U and on the same k-points, another state, with opposed spins and no net moment, has a gap that is 0.26 eV wider.", "The electrons with a U may settle in several states, and this is the lowest that a search found in this cell."]}, "run_times": {"this_property": ["r²SCAN+U single point with electric field gradients (68 atoms, 48 k-points, spin-polarised): 2.2 min on 16 vCPUs (AMD EPYC).", "r²SCAN+U single point (68 atoms, 48 k-points, spin-polarised): 3.2 min on 16 vCPUs (AMD EPYC).", "Together these used 87 vCPU-minutes."]}}